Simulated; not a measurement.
{"formula": "Tl5GaBr6", "space_group": "C2/m", "property": "relaxed structure and formation energy", "method": {"name": "r²SCAN+rVV10", "program": "our DFT code"}, "notes": ["A learned potential took the relaxation's first steps, and DFT finished it. No distortion of lower symmetry was looked for, except any that an order of spins or orbitals brings, so the crystal may be unstable against one.", "The values with spin–orbit coupling rest on a further run, with no atom moved. All the others leave it out. In our tests on six compounds, our DFT code and VASP differed by 0.01 eV per atom on average in the coupling's effect on the formation energy.", "The hull is built from a list of measured and predicted phases of these elements, in the same method. Most of those were relaxed by a learned potential and then loosely by DFT, which in a few left the potential's cell as it was.", "Without spin–orbit coupling, which lowers free atoms of Tl, Pb, Bi and Po, the cohesive energy is too high.", "A label such as Tl1 counts that element's sites, in the structure's order.", "The formation energy is relative to hcp Tl, α-Ga and solid Br₂.", "Our list of phases has no other structure of this formula, so none was compared.", "Without spin–orbit coupling, the gap in r²SCAN+rVV10 of a halide of Tl or Pb is typically about 10% too narrow.", "With spin–orbit coupling a gap in r²SCAN+rVV10 is usually too narrow, so it needn't be nearer the real one than the gap without."], "values": {"formation_energy_eV_per_atom": -0.841, "energy_above_hull_meV_per_atom": 70, "cohesive_energy_eV_per_atom": 2.82, "band_gap_eV": 2.1, "gap_is_direct": true, "least_direct_gap_eV": 2.1, "density_g_per_cm3": 6.24, "volume_Å3_per_atom": 34.86, "magnetic_order": "none", "formation_energy_with_spin_orbit_eV_per_atom": -0.771, "band_gap_with_spin_orbit_eV": 1.9, "least_direct_gap_with_spin_orbit_eV": 1.9, "dimensions_of_bonding": 3, "is_polar": false, "nearest_neighbours_Å": {"Ga–Br": 3.13, "Tl–Br": 3.26}, "neighbours": {"Tl1": "6 Br (4 at 3.28 and 2 at 3.35 Å) [TlBr₆ octahedron, angles 85 to 95°]", "Tl2": "6 Br (2 at 3.26, 2 at 3.27 and 2 at 3.35 Å) [TlBr₆ octahedron, angles 85 to 93°]", "Tl3": "6 Br (4 at 3.28 and 2 at 3.30 Å) [TlBr₆ octahedron, angles 85 to 94°]", "Ga": "6 Br (4 at 3.13 and 2 at 3.19 Å) [GaBr₆ octahedron]", "Br1": "1 Ga at 3.19 Å and 5 Tl (2 at 3.26, 2 at 3.30 and 1 at 3.35 Å)", "Br2": "1 Ga at 3.13 Å and 5 Tl (1 at 3.27, 3 at 3.28 and 1 at 3.35 Å)"}, "lowest_mixture_of_other_formulas": [{"formula": "TlBr", "space_group": "Pm-3m", "share_of_atoms": 0.75, "formation_energy_eV_per_atom": -0.954, "structure_is_from": "the Materials Project"}, {"formula": "TlGaBr3", "space_group": "P2_1/c", "share_of_atoms": 0.208, "formation_energy_eV_per_atom": -0.938, "structure_is_from": "Alexandria"}, {"formula": "Ga", "share_of_atoms": 0.042}], "energy_above_that_mixture_meV_per_atom": 70}, "structure": {"cell": {"a": 8.032, "b": 13.791, "c": 8.002, "beta": 109.27}, "sites": [["Tl", "2a", 0, 0, 0], ["Tl", "4g", 0, 0.3276, 0], ["Tl", "4h", 0, 0.1638, 0.5], ["Ga", "2d", 0, 0.5, 0.5], ["Br", "4i", 0.2654, 0, 0.7532], ["Br", "8j", 0.2381, 0.3399, 0.7387]], "relaxed_in": "r²SCAN+rVV10", "before_relaxation": {"source": "a calculated one from the Alexandria database", "space_group": "C2/m", "cell": {"a": 8.19, "b": 14.159, "c": 8.177, "beta": 109.56}, "sites": [["Tl", "2a", 0, 0, 0], ["Tl", "4g", 0, 0.3313, 0], ["Tl", "4h", 0, 0.1662, 0.5], ["Ga", "2d", 0, 0.5, 0.5], ["Br", "4i", 0.2619, 0, 0.7479], ["Br", "8j", 0.2403, 0.3397, 0.7411]]}}, "notes_on_the_results": {"notes": ["Through their 6 Br, Tl1 and Tl2 each share edges with 10 Tl and 2 Ga, and corners with 4 Tl (Tl–Br–Tl 175°) and 2 Ga. Through its 6 Br, Tl3 shares edges with 9 Tl and 3 Ga, and corners with 6 Tl (Tl–Br–Tl 175°). Through its 6 Br, Ga shares edges with 12 Tl, and corners with 6 Tl.", "No moments survive from a start with parallel spins.", "The band gap is direct, at Γ."], "on_the_method": {"known_error": "On compounds with a large volume per atom in our tests, it missed measured formation enthalpies by 0.06 eV per atom and volumes by 1.7% on average. Its competing phases and elements may have used any of our builds. Put on one zero, their energies agreed within 0.13 meV per atom in nine of ten, but about one magnetic run in fifty ended in another state."}}, "run_times": {"relaxation_and_ground_state": ["The learned potential PET-MAD, first guess at the structure, which DFT may not use (12 atoms): 17 s on 4 vCPUs (AMD EPYC).", "Our DFT code, r²SCAN+rVV10 single point, 2 runs (12 atoms): 6 s (16 k-points) and 16 s (3×3×3 k-mesh, spin-polarised) on 4 vCPUs (Intel Xeon).", "Our DFT code, r²SCAN+rVV10 relaxation, 2 runs (12 atoms): 8 s (96 k-points, 2 steps) and 10 s (3×3×3 k-mesh, 7 steps) on 16 vCPUs.", "Our DFT code, r²SCAN+rVV10 single point with band energies, 2 runs (12 atoms, 3×3×3 k-mesh): 8 s (bands at 33 k-points) and 12 s (bands at 80 k-points) on 16 vCPUs (Intel Xeon).", "Our DFT code, r²SCAN+rVV10+SOC single point with band energies, 2 runs (12 atoms, 16 k-points): 10 s (bands at 8 k-points) and 11 s (with a search for the band edges over many further k-points) on 16 vCPUs (Intel Xeon).", "Together these used 18 vCPU-minutes."]}}